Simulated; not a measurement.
{"formula": "BeSe", "space_group": "F-43m", "property": "an insulator's quasiparticle gap, as photoemission measures it", "method": {"name": "a repeat of G₀W₀, starting from the crystal as relaxed in r²SCAN", "program": "VASP 6.6.1", "settings": {"start": "r²SCAN"}, "as_run": ["G₀W₀ was repeated only on a coarser k-mesh and with the smaller bases, with no estimate of the repeat's own error. The corrections for finer meshes and for the largest basis are our DFT code's in both results, and are unchecked."], "by_quantity": ["band gap, least direct gap: G₀W₀ from r²SCAN"], "the_first_calculation_in_general": "One step of many-body perturbation theory corrects a starting functional's band edges for screened exchange and correlation. Excitons, phonons and spin–orbit coupling, which usually lower absorption edges, are left out. Started from r²SCAN it averaged 0.1 eV above 24 simple solids' measured gaps, and started from HSE06 0.3, scattering by 0.2. From r²SCAN, shallow filled d levels left gaps too narrow, by 1.4 eV in CuCl and 0.5 in ZnO, probably partly because our basis is incomplete. Our DFT code calculates the quasiparticle levels. Our own scripts extrapolate them in plane waves and k-points, interpolate the corrections onto the crystal's denser bands, and for heavy atoms may estimate spin–orbit coupling from its effect in r²SCAN."}, "notes": ["VASP repeated G₀W₀ from r²SCAN on the ground state's structure, with its own PAW files, on 64 k-points. VASP also repeated the runs that extrapolate the basis, up to a cutoff of 400 eV in the screening, on a coarse mesh. The corrections for finer meshes and higher cutoffs are our DFT code's."], "caution": "Some of these results are doubtful; see the notes after them.", "values": {"band_gap_by_G₀W₀_from_r²SCAN_in_eV": 4.24, "least_direct_gap_by_G₀W₀_from_r²SCAN_in_eV": 6.14, "excess_of_the_least_direct_gap_over_the_band_gap_by_G₀W₀_from_r²SCAN_in_eV": 1.9}, "structure": {"cell": {"a": 5.163}, "sites": [["Be", "4a", 0, 0, 0], ["Se", "4c", 0.25, 0.25, 0.25]], "relaxed_in": "r²SCAN", "starting_structure": "a calculated one from the Materials Project"}, "notes_on_the_results": {"notes": ["Band gap by G₀W₀: 4.24 eV with VASP's runs in place of those of our DFT code, against 4.28 from our DFT code alone. The least direct gap is 6.14 eV, against 6.06.", "G₀W₀ was repeated only on a coarser k-mesh and with the smaller bases, with no estimate of the repeat's own error. The corrections for finer meshes and for the largest basis are our DFT code's in both results, and are unchecked."]}, "run_times": {"this_calculation": ["VASP, G₀W₀@r²SCAN quasiparticle energies with their ground state, 4 runs (2 atoms): from 23 s (16 k-points, 96 bands, 100 eV screening cutoff) to 54 s (16 k-points, 640 bands, 400 eV screening cutoff) on 16 vCPUs (AMD EPYC), summing to 2.6 min."]}}